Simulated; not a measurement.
{"title": "Diffusion of O through NbSi₂, as an interstitial", "series": ["Light impurities in NbSi₂, between the sites", "O in silicides, between the sites"], "method": "Plane-wave PAW DFT in VASP 6.6.1, in a neutral periodic cell of the ideal crystal, of fixed size, with no spin–orbit coupling. The supercells have no spin, though PBEsol tested the guest's main structures for a moment. The learned potentials PET-OMat-S 1.0 and PET-MAD-S 1.6 proposed structures and shaped the optimiser's steps, and give none of the values. r²SCAN relaxed them with quicker settings: a coarse 2×2×2 k-mesh, a smearing of 0.2 eV, a cutoff of 400 eV, and softer PAW datasets, some with fewer semicore shells. Those also gave the guest's force constants, by central differences with the host held still. Its final energies are single points at 500 eV, with the recommended or harder datasets, on a 5×4×4 mesh in the coarse mesh's density (Harris's energy), extrapolated from a smearing of 0.1 eV to none. For those each structure was given any symmetry that it had within 0.1 Å, and stretched to those datasets' lattice, which was relaxed at 800 eV. r²SCAN+rVV10, PBEsol and RPBE gave single points at those structures on the coarse mesh, stretched to each one's own lattice (for r²SCAN+rVV10 only to first order, by the pressure), and take r²SCAN's correction for the mesh and its force constants. Each relaxed its own gases and elements.", "search": "Between them the potentials found 19 forms and tried 148 paths. r²SCAN's runs on those that could matter numbered 27 for single points, 1 for relaxations and 6 for searches for saddles. Each new saddle that converged was followed down to its ends. Twenty random cases were searched again, harder and from another seed but with the same potentials. They gave no path that was over 0.02 eV (1%) lower. The guest may push out a host atom that stays near, but the crystal has no other defect. In a real film, grain boundaries are often much faster than the lattice.", "definitions": "A migration barrier is the highest saddle of the lowest path found on which the guest can travel without end in those directions, over its lowest form. Directions are on the conventional cell's three axes. The diffusivity is a lone interstitial's, from harmonic transition-state theory for each hop found, summed over the crystal's network of them. It counts only the guest's own vibrations, and leaves out the host's, tunnelling, recrossing, expansion, melting and changes of phase. The theory fails where a barrier is under a few kT, and an error of 0.1 eV is 0.75 decades at 400 °C. The activation energy and D₀ are those of the tangent to ln D against 1/kT. The permeability is the interstitials' steady flux times a film's thickness, with 1 bar of each named gas on one side and no guest on the other. It assumes a dilute solution, surfaces in equilibrium with the gases, and that no compound of the guest forms, so under a reactive gas it's only a coefficient, to be scaled down to the guest's real activity. A relaxation volume is the defect's swelling of the crystal at a fixed shape: the rise in the cell's pressure times its volume, over the bulk modulus for an even scaling of the perfect crystal. A free crystal's can differ much where the crystal is anisotropic or its atoms shift under pressure, and a small one even in sign. The strain energy is roughly what the even swelling would release, and hasn't been taken off.", "known_errors": "The main method was set against measurements of B, C, N or O in compounds: 1 of its activation energies was off by 8% (0.17 eV too high). That had too few cases for a verdict. Any other quantity here is unchecked. In tests, a still finer mesh moved barriers by up to 0.04 eV (3%) in eight cases, harder datasets at 600 eV by up to 0.01 eV (1%) in six, and a self-consistent density by as much in five. The fine mesh's own correction can be 0.2 eV (about 10%), so the path that the coarse one chose may not be quite the lowest. The cell's size wasn't tested. Relaxation volumes come from the coarse mesh, and were up to 12% off for five interstitials, and probably about 20% for copper's vacancy, though one doubtful test gave 50%. A hop that seemed to lie well under the highest had only one single point, which can miss its top.", "host": {"name": "NbSi₂", "structure": "CrSi₂ type", "space_group": "P6_222 (180)", "r²SCAN lattice constants, Å": [4.794, 4.794, 6.579], "r²SCAN bulk modulus, under a uniform stretch with no relaxation, GPa": 185, "supercell": "162 sites, about 13 Å or more from their images", "formation energy, eV per atom": {"r²SCAN": -0.53, "r²SCAN+rVV10": -0.56, "PBEsol": -0.66, "RPBE": -0.53}, "r²SCAN mean Bader charges, e": {"Nb": 0.88, "Si": -0.44}}, "traps": "In r²SCAN, the Nb vacancy binds this guest by 1.59 eV. In r²SCAN, the Si vacancy binds this guest by 1.64 eV. Such traps lower the effective diffusivity, but not the steady permeation by interstitials.", "values": {"migration barrier within the (0 0 1) plane, eV": {"static": {"r²SCAN": 0.55, "r²SCAN+rVV10": 0.55, "PBEsol": 0.4, "RPBE": 0.38}, "with zero-point energies": {"r²SCAN": 0.53, "r²SCAN+rVV10": 0.53, "PBEsol": 0.4, "RPBE": 0.36}}, "migration barrier in all three dimensions, eV": {"static": {"r²SCAN": 0.87, "r²SCAN+rVV10": 0.89, "PBEsol": 0.8, "RPBE": 0.72}, "with zero-point energies": {"r²SCAN": 0.85, "r²SCAN+rVV10": 0.87, "PBEsol": 0.78, "RPBE": 0.71}}, "agreement": "r²SCAN, r²SCAN+rVV10, PBEsol and RPBE put the lowest static barrier from 0.38 to 0.55 eV, a spread of 31% of r²SCAN's value.", "diffusivity in the fastest direction": {"direction, in r²SCAN at 400 °C": "within the (0 0 1) plane", "log₁₀ D, with D in m²/s": {"100 °C": {"r²SCAN": -14.3, "r²SCAN+rVV10": -14.4, "PBEsol": -12.7, "RPBE": -12.3}, "400 °C": {"r²SCAN": -11.0, "r²SCAN+rVV10": -11.1, "PBEsol": -10.3, "RPBE": -10.0}, "800 °C": {"r²SCAN": -9.4, "r²SCAN+rVV10": -9.5, "PBEsol": -9.0, "RPBE": -8.8}}, "activation energy at 400 °C, eV": {"r²SCAN": 0.56, "r²SCAN+rVV10": 0.56, "PBEsol": 0.43, "RPBE": 0.41}, "log₁₀ D₀ at 400 °C, with D₀ in m²/s": {"r²SCAN": -6.9, "r²SCAN+rVV10": -6.9, "PBEsol": -7.1, "RPBE": -6.9}}, "diffusivity in the slowest direction": {"direction, in r²SCAN at 400 °C": "along [0 0 1]", "log₁₀ D, with D in m²/s": {"100 °C": {"r²SCAN": -18.1, "r²SCAN+rVV10": -18.4, "PBEsol": -17.2, "RPBE": -16.2}, "400 °C": {"r²SCAN": -12.9, "r²SCAN+rVV10": -13.1, "PBEsol": -12.4, "RPBE": -11.9}, "800 °C": {"r²SCAN": -10.5, "r²SCAN+rVV10": -10.6, "PBEsol": -10.2, "RPBE": -9.9}}, "activation energy at 400 °C, eV": {"r²SCAN": 0.86, "r²SCAN+rVV10": 0.89, "PBEsol": 0.8, "RPBE": 0.72}, "log₁₀ D₀ at 400 °C, with D₀ in m²/s": {"r²SCAN": -6.5, "r²SCAN+rVV10": -6.5, "PBEsol": -6.5, "RPBE": -6.5}}, "log₁₀ of the permeability in the fastest direction, in atoms m⁻¹ s⁻¹": {"under O₂": {"100 °C": {"r²SCAN": 14.9, "r²SCAN+rVV10": 16.1, "PBEsol": 15.8, "RPBE": 9.4}, "400 °C": {"r²SCAN": 15.9, "r²SCAN+rVV10": 16.5, "PBEsol": 16.3, "RPBE": 12.8}, "800 °C": {"r²SCAN": 16.5, "r²SCAN+rVV10": 16.9, "PBEsol": 16.7, "RPBE": 14.5}}, "under H₂O and H₂": {"100 °C": {"r²SCAN": -13.4, "r²SCAN+rVV10": -12.2, "PBEsol": -14.5, "RPBE": -17.3}, "400 °C": {"r²SCAN": 1.3, "r²SCAN+rVV10": 2.0, "PBEsol": 0.6, "RPBE": -0.9}, "800 °C": {"r²SCAN": 8.4, "r²SCAN+rVV10": 8.8, "PBEsol": 7.9, "RPBE": 7.0}}}}, "the lowest form, in r²SCAN": {"form": "The guest lies 1.29 Å from the nearest site, which is one of Si.", "guest's nearest atoms' distances, Å": {"Si": [1.68, 1.68]}, "guest's Bader charge, e": -1.72, "guest's Bader volume, Å³": 9.9, "quanta of the guest's vibrations, meV": [39, 41, 95], "relaxation volume, Å³": 7.8, "strain energy of the fixed cell, eV": 0.01, "atoms around the guest (x y z from it, Å)": "Si 0.89 -0.44 1.36; Si -0.83 0.55 -1.36; Nb 1.82 -1.00 -1.10; Nb -1.77 1.07 1.10; Si -0.66 -2.46 -1.11; Si -1.80 -1.80 1.11; Si 1.84 1.81 -1.10; Si 0.65 2.50 1.10; Nb 0.63 -3.12 1.11; Nb -3.02 -1.01 -1.11; Nb 3.04 1.09 1.12; Nb -0.58 3.17 -1.12"}, "the highest saddle for travel within the (0 0 1) plane, in r²SCAN": {"on a hop in which": "the guest moves 0.57 Å", "form": "The guest lies 1.45 Å from the nearest site, which is one of Si.", "guest's nearest atoms' distances, Å": {"Si": [1.69, 2.11], "Nb": [2.07, 2.09]}, "guest's Bader charge, e": -1.59, "guest's Bader volume, Å³": 9.4, "quanta of the guest's vibrations across the path, meV": [60, 72], "relaxation volume, Å³": 10.3, "strain energy of the fixed cell, eV": 0.03, "atoms around the guest (x y z from it, Å)": "Si -1.18 -0.63 1.04; Nb -1.10 1.07 -1.39; Nb 1.55 1.02 0.97; Si 1.57 -0.55 -1.29; Si -1.11 -1.91 -1.40; Si 1.57 -1.84 1.00; Si -0.94 2.48 0.91; Si 1.35 2.42 -1.30; Nb 0.25 -1.14 3.15; Nb -0.98 -3.21 0.89"}, "the highest saddle for travel in all three dimensions, in r²SCAN": {"on a hop in which": "the guest moves 3.08 Å", "form": "The guest lies 1.43 Å from the nearest site, which is one of Si.", "guest's nearest atoms' distances, Å": {"Si": [1.7, 1.7], "Nb": [2.03]}, "guest's Bader charge, e": -1.69, "guest's Bader volume, Å³": 9.5, "quanta of the guest's vibrations across the path, meV": [64, 81], "relaxation volume, Å³": 12.1, "strain energy of the fixed cell, eV": 0.04, "atoms around the guest (x y z from it, Å)": "Si 0.83 -1.48 0.14; Si 0.83 1.48 -0.14; Nb -2.03 0.00 0.00; Si -0.62 -0.64 -2.34; Si -0.62 0.64 2.34; Si 1.74 -0.63 2.22; Si 1.74 0.63 -2.22; Nb 3.07 0.00 0.00; Nb -0.65 -2.11 2.25; Nb -0.65 2.11 -2.25; Si -1.84 -2.83 0.02; Si -1.84 2.83 -0.02; Nb 1.76 -2.07 -2.19; Nb 1.76 2.07 2.19"}, "path": {"about": "These hops can be repeated without end, with any steps between forms that differ by under 0.35 Å, which are taken to have no barrier and aren't listed. Energies here are r²SCAN's with the quicker settings, which can be 0.1 eV or more off, over form A, which is the lowest. A form with no energy wasn't fully relaxed in DFT, and its shape may be a learned potential's. A is in none of these hops, so the barrier includes their forms' height over it, and reaching them from A may cost more.", "forms": {"A": {"energy, eV": 0.0, "form": "The guest lies 1.29 Å from the nearest site, which is one of Si.", "guest's nearest atoms' distances, Å": {"Si": [1.68, 1.68]}}, "B": {"energy, eV": null, "form": "The guest lies 1.37 Å from the nearest site, which is one of Si.", "guest's nearest atoms' distances, Å": {"Si": [1.72, 1.79], "Nb": [2.11, 2.11]}}, "C": {"energy, eV": null, "form": "The guest lies 1.17 Å from the nearest site, which is one of Si.", "guest's nearest atoms' distances, Å": {"Si": [1.65], "Nb": [2.06, 2.1]}}, "D": {"energy, eV": null, "form": "The guest lies 1.72 Å from the nearest site, which is one of Si.", "guest's nearest atoms' distances, Å": {"Si": [1.81, 1.82], "Nb": [2.1, 2.1]}}}, "hops": [{"from": "B", "to": "C", "in which": "the guest moves 0.95 Å", "top, eV": 0.51}, {"from": "C", "to": "D", "in which": "the guest moves 0.57 Å", "top, eV": 0.63}, {"from": "D", "to": "C", "in which": "the guest moves 0.57 Å", "top, eV": 0.63}, {"from": "C", "to": "B", "in which": "the guest moves 0.95 Å", "top, eV": 0.51}, {"from": "B", "to": "B", "in which": "the guest moves 1.03 Å", "top, eV": 0.43}]}, "run_times": ["a perfect crystal, relaxed in r²SCAN in VASP, 4 runs (1 to 9 atoms): 56 to 686 s each on 32 vCPUs (AMD EPYC, Intel Xeon).", "a perfect crystal, relaxed in PBEsol in VASP, 3 runs (1 to 9 atoms): 35 to 513 s each on 32 vCPUs (AMD EPYC).", "a perfect crystal, relaxed in RPBE in VASP, 3 runs (1 to 9 atoms): 33 to 371 s each on 32 vCPUs (AMD EPYC, Intel Xeon).", "a perfect crystal, relaxed in r²SCAN+rVV10 in VASP, 3 runs (1 to 9 atoms): 77 to 641 s each on 32 vCPUs (AMD EPYC).", "a reference gas, relaxed in r²SCAN in VASP, with its vibrations, 3 runs (2 to 3 atoms): 197 to 478 s each on 16 vCPUs (AMD EPYC).", "a reference gas, relaxed in PBEsol in VASP, with its vibrations, 3 runs (2 to 3 atoms): 195 to 297 s each on 16 vCPUs (AMD EPYC, Intel Xeon).", "a reference gas, relaxed in RPBE in VASP, with its vibrations, 3 runs (2 to 3 atoms): 90 to 297 s each on 16 vCPUs (AMD EPYC, Intel Xeon).", "a reference gas, relaxed in r²SCAN+rVV10 in VASP, with its vibrations, 3 runs (2 to 3 atoms): 550 to 1,077 s each on 16 vCPUs (AMD EPYC).", "single points in r²SCAN and r²SCAN+rVV10 in VASP, with Bader charges by critic2, and r²SCAN's levels on the fine mesh, 7 runs (162 to 163 atoms): 4,396 to 17,147 s each on 32 vCPUs (AMD EPYC, Intel Xeon).", "a PBEsol single point in VASP, on the coarse mesh, 7 runs (162 to 163 atoms): 1,292 to 2,012 s each on 16 vCPUs (AMD EPYC, Intel Xeon).", "a RPBE single point in VASP, on the coarse mesh, 7 runs (162 to 163 atoms): 1,164 to 2,087 s each on 16 vCPUs (AMD EPYC, Intel Xeon).", "a search for forms and paths with the learned potential PET-OMat-S 1.0, which only proposes structures (163 atoms): 1,238 s on 8 vCPUs (AMD EPYC).", "a search for forms and paths with the learned potential PET-MAD-S 1.6, which only proposes structures (163 atoms): 3,421 s on 8 vCPUs (AMD EPYC).", "the choice of the next runs, with any further paths from the learned potential PET-OMat-S 1.0, 5 runs: 1 to 3 s each on 4 vCPUs (AMD EPYC, Intel Xeon).", "a r²SCAN single point in VASP, to screen a proposed structure, 27 runs (163 atoms): 1,048 to 3,803 s each on 16 vCPUs (AMD EPYC, Intel Xeon).", "a r²SCAN relaxation in VASP, with the guest's force constants (163 atoms): 6,630 s on 32 vCPUs (Intel Xeon).", "a r²SCAN search for a saddle in VASP, with the guest's force constants and a descent to its ends, 6 runs (163 atoms): 6,975 to 16,847 s each on 32 vCPUs (AMD EPYC, Intel Xeon).", "PBEsol single points in VASP, with and without spin, 2 runs (163 atoms): 3,957 to 4,258 s each on 16 vCPUs (AMD EPYC)."]}